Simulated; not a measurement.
{"formula": "Cs4Mg3F10", "space_group": "Cmce", "property": "effective masses", "method": {"name": "r²SCAN without spin–orbit coupling or phonons, as the bare bands' conductivity masses, averaged over each edge's carriers at 300 K", "program": "The DFT code and BoltzTraP2 26.3.1", "known_error": "We have no test on bands as narrow as its holes', whose masses depend strongly on the functional, and whose real carriers often hop as small polarons, while in our tests the electrons' masses of 12 semiconductors were 8% off HSE06's."}, "notes": ["A carrier's mass is the harmonic mean over directions.", "The distance to the next band is the least at one k-point, among the states within 0.1 eV of the edge.", "Values are capped at 50 mₑ. A heavier mass is only rough, and the interpolation's noise can make it far too light.", "Coordinates of k are in the reciprocal axes of the conventional cell.", "The remaining notes are on the crystal's structure and ground state.", "The gap of a halide in r²SCAN is typically 25 to 35% too narrow, by our tests."], "structure": {"cell": {"a": 6.127, "b": 14.559, "c": 13.628}, "sites": [["Cs", "8f", 0, 0.0509, 0.3612], ["Cs", "8f", 0, 0.246, 0.1071], ["Mg", "4a", 0, 0, 0], ["Mg", "8f", 0, 0.1166, 0.8427], ["F", "8e", 0.25, 0.3902, 0.25], ["F", "8f", 0, 0.0257, 0.1428], ["F", "8f", 0, 0.2478, 0.8518], ["F", "16g", 0.2101, 0.0962, 0.96]], "relaxed_in": "r²SCAN", "starting_structure": "a measured one from the Crystallography Open Database"}, "values": {"electron_mass_mₑ": 0.5, "electron_masses_by_direction_mₑ": {"along c": 0.46, "along a": 0.52, "along b": 0.53}, "electron_density_of_states_mass_mₑ": 0.49, "effective_density_of_conduction_states_at_300_K_per_cm3": 8.7e+18, "conduction_bottom_at": "Γ", "distance_to_the_next_conduction_band_eV": 0.68, "hole_mass_mₑ": 6.7, "hole_masses_by_direction_mₑ": {"along a": 2.4, "along b": "over 50", "along c": "over 50"}, "hole_density_of_states_mass_mₑ": 12, "effective_density_of_valence_states_at_300_K_per_cm3": 1.1e+21, "valence_top_at": "zone-boundary point k = (0, 1, 0)", "distance_to_the_next_valence_band_eV": 0.0}, "ground_state": {"method": "r²SCAN", "program": "dft", "energy_above_hull_meV_per_atom": 0, "magnetic_order": "none"}, "notes_on_the_results": {"notes": ["Holes, whose edge lies at the zone-boundary point k = (0, 1, 0): 2.38 mₑ along a, 54 along b and 160 along c, with a harmonic mean of 6.73. Their density-of-states mass, with all bands and valleys, is 12.2 mₑ. At the edge's own wavevector, the next band lies 0.01 eV lower. Among the states within 0.1 eV of the edge, that vertical distance falls to zero."]}, "run_times": {"this_property": ["r²SCAN single point with band energies, 6 runs (34 atoms, 16 k-points): from 13 s (bands at 28 k-points) to 61 s (bands at 320 k-points) on 16 vCPUs (AMD EPYC), summing to 3.8 min.", "BoltzTraP2, band interpolation and Boltzmann transport (34 atoms, 18 bands, 273 irreducible k-points): 15 s on 4 vCPUs (AMD EPYC).", "Together these used 62 vCPU-minutes."]}}